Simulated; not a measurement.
{"material": "In₀.₁₂₅Ga₀.₈₇₅N/GaN on In₀.₁₂₅Ga₀.₈₇₅N(0001)", "family": "junctions of wurtzite nitrides and oxides", "design": {"substrate": "In0.125Ga0.875N", "face": "0001", "first": "In0.125Ga0.875N", "second": "GaN"}, "junction": "In₀.₁₂₅Ga₀.₈₇₅N/GaN on In₀.₁₂₅Ga₀.₈₇₅N(0001)", "substrate": "In0.125Ga0.875N", "face": "0001", "method": "VASP. Each layer is strained to the substrate's lattice and relaxed in r²SCAN+rVV10. Its band edges are HSE06's, plus the shift that spin–orbit coupling gives the valence edge in r²SCAN. A superlattice of the two, relaxed in r²SCAN, lines them up. An alloy's conduction edge is the centre of its lowest unfolded valley.", "check_against_measurements": {"summary": "Against ten measured wurtzite junctions, all with GaN or ZnO as one side, changes in the barrier for holes were worse than predicting none. That comes from ScAlN on GaN, which missed a second-hand value (Jin et al., 2020, as quoted by Lonergan et al., 2026) by 0.79 eV. Our DFT code gives the same barrier within 0.01, and the cause is unchecked. Scandium was left out of these rules after that was seen. The other nine missed by 0.07 on average, where their measured barriers average only 0.11 and none is over 0.25, so they miss the bar too. Of four barriers for electrons, two came out at about half the measured value, and one at over twice it. Larger barriers are unchecked, and the gaps weren't scored.", "properties": {"barrier for electrons": {"bar": "missed, with only four measured junctions against the six needed, which were 0.18 eV off on barriers that average 0.33", "least_change_taken_as_resolved": "0.35 eV"}, "barrier for holes": {"bar": "missed, with an error in a change of 0.25 eV, or 0.09 without one junction with scandium, where predicting no change has 0.17 and the bar is half of that", "least_change_taken_as_resolved": "0.35 eV"}}, "failed": {"barrier for holes, counting one junction with scandium, which was then left out of the family": "an error in a change of 0.25 eV, against a bar of 0.09 and 0.17 for predicting no change"}}, "limits": "The atoms are at rest and the interfaces abrupt. Each layer is taken as coherent and uniform, whether or not it could be grown so. This method's gaps are mostly too small, by up to about 0.3 eV in cubic III–V compounds, 0.5 in cubic II–VI ones and 0.9 in ZnO, so it can close a narrow gap that is really open. On this polar face the layers' polarisation gives them fields. The barriers are the steps at the interfaces, without those. An alloy's small cell can split its top valence bands without any strain, which lifts its valence edge. The small cell also mixes the valleys, so the conduction edge can lie 0.3 eV above the cell's lowest level, and is then uncertain by about 0.1. The line-up is the mean over two cuts of the alloy's cell, of which the first is shown.", "definition": "A barrier is the step in energy that a carrier meets in passing from the first layer into the second, as the mean of the superlattice's two interfaces. For electrons it is the second layer's conduction edge less the first's, and for holes the first layer's valence edge less the second's.", "barriers_eV": {"HSE06": {"electrons": 0.291, "holes": 0.066}, "HSE06 with spin–orbit coupling": {"electrons": 0.291, "holes": 0.06}}, "alignment_as_calculated": "of type I, with both carriers in the first layer, though its smaller barrier is near enough to zero for the method's error to change the type", "fields_along_0001_in_the_superlattices_layers_MV_per_cm": [-0.8, 1.1], "first_layer": {"material": "In0.125Ga0.875N", "cell": "one special quasirandom structure of 32 atoms", "unstrained_a_by_Vegards_law_A": 3.227, "mean_strain_in_plane_percent": 0.0, "strain_along_growth_axis_percent": 0.04, "mean_tensile_stress_in_plane_GPa": -0.1, "mean_bond_lengths_A": {"Ga–N": 1.957, "In–N": 2.102}, "band_gap_eV": {"HSE06": 2.683, "HSE06 with spin–orbit coupling": 2.689}, "HSE06_valleys_above_conduction_edge_eV": {"Γ": [0.0], "U": [2.45, 2.42, 2.45], "M": [3.44, 3.43, 3.44], "K": [3.48]}, "r2SCAN_splitting_of_top_two_valence_bands_by_strain_and_the_cells_low_symmetry_eV": 0.019, "structure_before_relaxing": {"cell_A": [[6.454, 0.0, 0.0], [-3.227, 5.589, 0.0], [0.0, 0.0, 10.496]], "symbols": ["In", "N", "Ga", "N", "Ga", "N", "Ga", "N", "Ga", "N", "In", "N", "Ga", "N", "Ga", "N", "Ga", "N", "Ga", "N", "Ga", "N", "Ga", "N", "Ga", "N", "Ga", "N", "Ga", "N", "Ga", "N"], "positions_A": [[-0.0, 1.863, 1.312], [-0.0, 1.863, 3.28], [1.614, 0.932, 3.936], [1.614, 0.932, 0.656], [-0.0, 1.863, 6.56], [-0.0, 1.863, 8.528], [1.614, 0.932, 9.184], [1.614, 0.932, 5.904], [-1.614, 4.658, 1.312], [-1.614, 4.658, 3.28], [-0.0, 3.726, 3.936], [-0.0, 3.726, 0.656], [-1.614, 4.658, 6.56], [-1.614, 4.658, 8.528], [-0.0, 3.726, 9.184], [-0.0, 3.726, 5.904], [3.227, 1.863, 1.312], [3.227, 1.863, 3.28], [4.84, 0.932, 3.936], [4.84, 0.932, 0.656], [3.227, 1.863, 6.56], [3.227, 1.863, 8.528], [4.84, 0.932, 9.184], [4.84, 0.932, 5.904], [1.614, 4.658, 1.312], [1.614, 4.658, 3.28], [3.227, 3.726, 3.936], [3.227, 3.726, 0.656], [1.614, 4.658, 6.56], [1.614, 4.658, 8.528], [3.227, 3.726, 9.184], [3.227, 3.726, 5.904]]}, "structure_after_relaxing": {"cell_A": [[6.454, 0.0, 0.0], [-3.227, 5.589, 0.0], [0.0, 0.0, 10.501]], "symbols": ["In", "N", "Ga", "N", "Ga", "N", "Ga", "N", "Ga", "N", "In", "N", "Ga", "N", "Ga", "N", "Ga", "N", "Ga", "N", "Ga", "N", "Ga", "N", "Ga", "N", "Ga", "N", "Ga", "N", "Ga", "N"], "positions_A": [[-0.0, 1.85, 1.288], [-0.0, 1.759, 3.399], [1.618, 0.919, 3.966], [1.72, 0.884, 0.586], [0.0, 1.84, 6.599], [0.0, 1.853, 8.568], [1.636, 0.926, 9.153], [1.619, 0.919, 5.936], [-1.62, 4.673, 1.262], [-1.708, 4.721, 3.216], [0.0, 3.76, 3.983], [0.0, 3.838, 0.604], [-1.635, 4.657, 6.601], [-1.632, 4.655, 8.546], [-0.0, 3.744, 9.149], [-0.0, 3.726, 6.102], [3.227, 1.852, 1.302], [3.227, 1.86, 3.292], [4.835, 0.919, 3.966], [4.734, 0.884, 0.586], [3.227, 1.868, 6.55], [3.227, 1.874, 8.504], [4.818, 0.926, 9.153], [4.835, 0.919, 5.936], [1.62, 4.673, 1.262], [1.708, 4.721, 3.216], [3.227, 3.74, 3.909], [3.227, 3.714, 0.649], [1.635, 4.657, 6.601], [1.632, 4.655, 8.546], [3.227, 3.716, 9.187], [3.227, 3.728, 5.892]]}}, "second_layer": {"material": "GaN", "cell": "four atoms", "unstrained_a_by_Vegards_law_A": 3.182, "mean_strain_in_plane_percent": 1.41, "strain_along_growth_axis_percent": -0.66, "mean_tensile_stress_in_plane_GPa": 6.1, "mean_bond_lengths_A": {"Ga–N": 1.961}, "band_gap_eV": {"HSE06": 3.039, "HSE06 with spin–orbit coupling": 3.04}, "HSE06_valleys_above_conduction_edge_eV": {"Γ": [0.0], "U": [2.31, 2.31, 2.31], "M": [3.06, 3.06, 3.06], "K": [3.4]}, "r2SCAN_splitting_of_top_two_valence_bands_eV": 0.077, "structure_before_relaxing": {"cell_A": [[3.227, 0.0, 0.0], [-1.614, 2.795, 0.0], [0.0, 0.0, 5.138]], "symbols": ["Ga", "N", "Ga", "N"], "positions_A": [[-0.0, 1.863, 1.284], [-0.0, 1.863, 3.211], [1.614, 0.932, 3.853], [1.614, 0.932, 0.642]]}, "structure_after_relaxing": {"cell_A": [[3.227, 0.0, 0.0], [-1.614, 2.795, 0.0], [0.0, 0.0, 5.147]], "symbols": ["Ga", "N", "Ga", "N"], "positions_A": [[0.0, 1.863, 1.274], [0.0, 1.863, 3.23], [1.614, 0.932, 3.847], [1.614, 0.932, 0.656]]}}, "superlattice_before_relaxing": {"cell_A": [[6.454, 0.0, 0.0], [-3.227, 5.589, 0.0], [0.0, 0.0, 31.192]], "symbols": ["In", "N", "Ga", "N", "Ga", "N", "Ga", "N", "Ga", "N", "In", "N", "Ga", "N", "Ga", "N", "Ga", "N", "Ga", "N", "Ga", "N", "Ga", "N", "Ga", "N", "Ga", "N", "Ga", "N", "Ga", "N", "In", "N", "Ga", "N", "Ga", "N", "In", "N", "Ga", "N", "Ga", "N", "Ga", "N", "Ga", "N", "Ga", "N", "Ga", "N", "Ga", "N", "Ga", "N", "Ga", "N", "Ga", "N", "Ga", "N", "Ga", "N", "Ga", "N", "Ga", "N", "Ga", "N", "Ga", "N", "Ga", "N", "Ga", "N", "Ga", "N", "Ga", "N", "Ga", "N", "Ga", "N", "Ga", "N", "Ga", "N", "Ga", "N", "Ga", "N", "Ga", "N", "Ga", "N"], "positions_A": [[-0.0, 1.85, 1.288], [-0.0, 1.759, 3.399], [1.618, 0.919, 3.966], [1.72, 0.884, 0.586], [0.0, 1.84, 6.599], [0.0, 1.853, 8.568], [1.636, 0.926, 9.153], [1.619, 0.919, 5.936], [-1.62, 4.673, 1.262], [-1.708, 4.721, 3.216], [0.0, 3.76, 3.983], [0.0, 3.838, 0.604], [-1.635, 4.657, 6.601], [-1.632, 4.655, 8.546], [-0.0, 3.744, 9.149], [-0.0, 3.726, 6.102], [3.227, 1.852, 1.302], [3.227, 1.86, 3.292], [4.835, 0.919, 3.966], [4.734, 0.884, 0.586], [3.227, 1.868, 6.55], [3.227, 1.874, 8.504], [4.818, 0.926, 9.153], [4.835, 0.919, 5.936], [1.62, 4.673, 1.262], [1.708, 4.721, 3.216], [3.227, 3.74, 3.909], [3.227, 3.714, 0.649], [1.635, 4.657, 6.601], [1.632, 4.655, 8.546], [3.227, 3.716, 9.187], [3.227, 3.728, 5.892], [-0.0, 1.85, 11.788], [-0.0, 1.759, 13.899], [1.618, 0.919, 14.467], [1.72, 0.884, 11.086], [-1.62, 4.673, 11.763], [-1.708, 4.721, 13.717], [0.0, 3.76, 14.484], [0.0, 3.838, 11.105], [3.227, 1.852, 11.802], [3.227, 1.86, 13.792], [4.835, 0.919, 14.467], [4.734, 0.884, 11.086], [1.62, 4.673, 11.763], [1.708, 4.721, 13.717], [3.227, 3.74, 14.41], [3.227, 3.714, 11.149], [-0.0, 1.863, 17.024], [0.0, 1.863, 18.981], [1.614, 0.932, 19.598], [1.614, 0.932, 16.407], [-0.0, 1.863, 22.171], [0.0, 1.863, 24.128], [1.614, 0.932, 24.745], [1.614, 0.932, 21.554], [-0.0, 1.863, 27.318], [0.0, 1.863, 29.275], [1.614, 0.932, 29.892], [1.614, 0.932, 26.701], [-1.614, 4.658, 17.024], [-1.613, 4.658, 18.981], [-0.0, 3.726, 19.598], [-0.0, 3.726, 16.407], [-1.614, 4.658, 22.171], [-1.613, 4.658, 24.128], [-0.0, 3.726, 24.745], [-0.0, 3.726, 21.554], [-1.614, 4.658, 27.318], [-1.613, 4.658, 29.275], [-0.0, 3.726, 29.892], [-0.0, 3.726, 26.701], [3.227, 1.863, 17.024], [3.227, 1.863, 18.981], [4.84, 0.932, 19.598], [4.84, 0.932, 16.407], [3.227, 1.863, 22.171], [3.227, 1.863, 24.128], [4.84, 0.932, 24.745], [4.84, 0.932, 21.554], [3.227, 1.863, 27.318], [3.227, 1.863, 29.275], [4.84, 0.932, 29.892], [4.84, 0.932, 26.701], [1.614, 4.658, 17.024], [1.614, 4.658, 18.981], [3.227, 3.726, 19.598], [3.227, 3.726, 16.407], [1.614, 4.658, 22.171], [1.614, 4.658, 24.128], [3.227, 3.726, 24.745], [3.227, 3.726, 21.554], [1.614, 4.658, 27.318], [1.614, 4.658, 29.275], [3.227, 3.726, 29.892], [3.227, 3.726, 26.701]]}, "superlattice_after_relaxing": {"cell_A": [[6.454, 0.0, 0.0], [-3.227, 5.589, 0.0], [0.0, 0.0, 31.192]], "symbols": ["In", "N", "Ga", "N", "Ga", "N", "Ga", "N", "Ga", "N", "In", "N", "Ga", "N", "Ga", "N", "Ga", "N", "Ga", "N", "Ga", "N", "Ga", "N", "Ga", "N", "Ga", "N", "Ga", "N", "Ga", "N", "In", "N", "Ga", "N", "Ga", "N", "In", "N", "Ga", "N", "Ga", "N", "Ga", "N", "Ga", "N", "Ga", "N", "Ga", "N", "Ga", "N", "Ga", "N", "Ga", "N", "Ga", "N", "Ga", "N", "Ga", "N", "Ga", "N", "Ga", "N", "Ga", "N", "Ga", "N", "Ga", "N", "Ga", "N", "Ga", "N", "Ga", "N", "Ga", "N", "Ga", "N", "Ga", "N", "Ga", "N", "Ga", "N", "Ga", "N", "Ga", "N", "Ga", "N"], "positions_A": [[0.0, 1.851, 1.302], [0.0, 1.763, 3.411], [1.619, 0.923, 3.971], [1.718, 0.885, 0.603], [0.0, 1.842, 6.596], [0.0, 1.853, 8.563], [1.636, 0.926, 9.142], [1.619, 0.921, 5.938], [-1.623, 4.676, 1.28], [-1.709, 4.724, 3.23], [-0.0, 3.764, 3.986], [-0.0, 3.843, 0.637], [-1.635, 4.659, 6.597], [-1.632, 4.656, 8.54], [0.0, 3.745, 9.139], [0.0, 3.727, 6.104], [3.227, 1.856, 1.307], [3.227, 1.864, 3.298], [4.835, 0.923, 3.971], [4.736, 0.885, 0.603], [3.227, 1.869, 6.548], [3.227, 1.875, 8.499], [4.818, 0.926, 9.142], [4.835, 0.921, 5.938], [1.623, 4.676, 1.28], [1.709, 4.724, 3.23], [3.227, 3.742, 3.916], [3.227, 3.72, 0.662], [1.635, 4.659, 6.597], [1.632, 4.656, 8.54], [3.227, 3.717, 9.175], [3.227, 3.729, 5.895], [0.0, 1.85, 11.765], [0.0, 1.759, 13.876], [1.62, 0.919, 14.436], [1.721, 0.884, 11.073], [-1.62, 4.673, 11.744], [-1.71, 4.72, 13.696], [0.0, 3.761, 14.449], [0.0, 3.839, 11.093], [3.227, 1.853, 11.783], [3.227, 1.863, 13.769], [4.834, 0.919, 14.436], [4.733, 0.884, 11.073], [1.62, 4.673, 11.744], [1.71, 4.72, 13.696], [3.227, 3.74, 14.387], [3.227, 3.715, 11.135], [0.0, 1.838, 17.044], [0.0, 1.847, 18.997], [1.615, 0.931, 19.615], [1.622, 0.918, 16.4], [-0.0, 1.862, 22.175], [-0.0, 1.863, 24.126], [1.611, 0.931, 24.746], [1.616, 0.931, 21.565], [-0.0, 1.866, 27.328], [-0.0, 1.868, 29.29], [1.635, 0.926, 29.863], [1.61, 0.933, 26.698], [-1.631, 4.658, 17.065], [-1.625, 4.658, 19.01], [0.0, 3.72, 19.597], [0.0, 3.726, 16.567], [-1.611, 4.656, 22.176], [-1.611, 4.658, 24.127], [-0.0, 3.724, 24.746], [-0.0, 3.723, 21.554], [-1.616, 4.656, 27.306], [-1.62, 4.654, 29.254], [-0.0, 3.749, 29.883], [-0.0, 3.725, 26.698], [3.227, 1.863, 17.02], [3.227, 1.863, 18.98], [4.839, 0.931, 19.615], [4.832, 0.918, 16.4], [3.227, 1.86, 22.186], [3.227, 1.861, 24.135], [4.843, 0.931, 24.746], [4.838, 0.931, 21.565], [3.227, 1.869, 27.297], [3.227, 1.874, 29.24], [4.819, 0.926, 29.863], [4.844, 0.933, 26.698], [1.631, 4.658, 17.065], [1.625, 4.658, 19.01], [3.227, 3.719, 19.625], [3.227, 3.726, 16.372], [1.611, 4.656, 22.176], [1.611, 4.658, 24.127], [3.227, 3.728, 24.738], [3.227, 3.721, 21.572], [1.616, 4.656, 27.306], [1.619, 4.655, 29.254], [3.227, 3.724, 29.888], [3.227, 3.729, 26.684]]}, "run_times": ["r²SCAN+rVV10 relaxation of a strained layer in VASP, 2 runs (4 to 32 atoms): 197 to 3,160 s each on 16 vCPUs (Intel Xeon).", "r²SCAN and HSE06 levels of a strained layer in VASP, 2 runs (4 to 32 atoms): 543 to 3,275 s each on 16 vCPUs (AMD EPYC).", "r²SCAN levels of a strained layer, without and with spin–orbit coupling, in VASP, 2 runs (4 to 32 atoms): 55 to 946 s each on 16 vCPUs (AMD EPYC).", "r²SCAN relaxation of the superlattice in VASP, 2 runs (96 atoms): 1,875 to 2,064 s each on 60 vCPUs (AMD EPYC, Intel Xeon)."]}